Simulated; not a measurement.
{"formula": "Co4(C2O4)(PO4)2·2H2O", "space_group": "P2_1/c", "property": "orbital make-up of the electronic states", "method": {"name": "r²SCAN+U+rVV10 (U = 2.3 eV on Co), with Löwdin's projections of the states", "program": "our DFT code", "known_error": "In our tests on eleven compounds of Cr to Ni, VASP's U, which acts on other orbitals than our DFT code's, gave the d states 1 to 9 points more of the valence edge, in one made the lowest empty state another band's, and moved the d states' centre up by up to 0.4 eV and the anion's p down by up to 0.6 in the five where those were compared, while another choice of orbitals often changes a share by 10 to 60% of itself."}, "notes": ["Our DFT code projects the states on free atoms' orbitals, made orthogonal by Löwdin's method, and our own script averages over energy, so counts and shares are approximate.", "A shell's centre is the mean energy of the middle 80% of its filled states, over all its element's atoms, and its marks are the means around their 10% and 90% points. Its count includes its share of the bonds, so a formally empty shell has one too.", "Energies are from the valence-band top, and states are counted down to −12 eV. A shell may have gaps between its marks, so its centre is a mean and needn't be a level. Weight in a distant band can pull a mark far out, and the centre too.", "The U lowers the filled states of the shell that it acts on and raises the empty ones, so these figures depend on its size.", "The shares of the highest filled and the lowest empty state are means over any states that are degenerate with them. Those within 0.3 eV can differ, since a flatter band nearby can outweigh that state.", "The rest of the states lies in shells that aren't named, such as most elements' outer s, or in no orbital, as between the atoms. Most metals' empty p shells aren't projected on, so their neighbours' counts and shares take in part of that weight.", "The remaining notes are on the crystal's structure and ground state.", "In our tests on oxides, the gap in r²SCAN with a U missed measured ones by 0.5 eV on average, and was about as often too wide as too narrow.", "r²SCAN+U+rVV10 can choose the wrong magnetic order, or give one to a crystal that really has none."], "caution": "Some of these results are doubtful; see the notes after them.", "values": {"filled_shells": {"Co 3d": {"electrons_per_atom": 7.2, "centre_eV": -2.42, "lower_mark_eV": -5.3, "upper_mark_eV": -0.3}, "H 1s": {"electrons_per_atom": 0.4, "centre_eV": -7.72, "lower_mark_eV": -8.7, "upper_mark_eV": -4.7}, "C 2p": {"electrons_per_atom": 1.8, "centre_eV": -7.25, "lower_mark_eV": -11.7, "upper_mark_eV": -3.3}, "P 3p": {"electrons_per_atom": 1.0, "centre_eV": -5.92, "lower_mark_eV": -7.2, "upper_mark_eV": -2.9}, "O 2p": {"electrons_per_atom": 5.0, "centre_eV": -4.08, "lower_mark_eV": -7.8, "upper_mark_eV": -1.3}}, "shares_within_0.3_eV_of_the_valence_band_top_percent": {"Co 3d": 66, "O 2p": 32, "the rest": 1}, "shares_within_0.3_eV_of_the_conduction_band_bottom_percent": {"O 2p": 35, "C 2p": 35, "Co 3d": 25, "the rest": 5}, "shares_of_the_highest_filled_state_percent": {"Co 3d": 55, "O 2p": 43, "the rest": 1}, "shares_of_the_lowest_empty_state_percent": {"O 2p": 37, "C 2p": 37, "Co 3d": 18, "P 3p": 1, "the rest": 6}}, "structure": {"cell": {"a": 7.82, "b": 4.757, "c": 15.297, "beta": 115.85}, "sites": [["Co", "4e", 0.0678, 0.0322, 0.3604], ["Co", "4e", 0.3876, 0.5302, 0.3027], ["H", "4e", 0.1342, 0.7643, 0.0161], ["H", "4e", 0.2903, 0.5273, 0.035], ["C", "4e", 0.4322, 0.1239, 0.9926], ["P", "4e", 0.188, 0.5273, 0.6867], ["O", "4e", 0.0357, 0.6383, 0.5906], ["O", "4e", 0.1445, 0.6731, 0.7671], ["O", "4e", 0.1847, 0.2053, 0.6919], ["O", "4e", 0.211, 0.6684, 0.9879], ["O", "4e", 0.3316, 0.1996, 0.9058], ["O", "4e", 0.3879, 0.6404, 0.7092], ["O", "4e", 0.433, 0.2329, 0.0672]], "relaxed_in": "r²SCAN+U+rVV10 (U = 2.3 eV on Co)", "starting_structure": "a calculated one from the Materials Project"}, "ground_state": {"method": "r²SCAN+U+rVV10", "program": "our DFT code", "energy_above_hull_meV_per_atom": 36, "magnetic_order": "antiferromagnetic"}, "notes_on_the_results": {"notes": ["What a shell has below the lowest energy that is counted, as in the 2s bands of N, O and F, is left out, so its count can be short. That limit may run through a band here, so the marks and centres of C 2p may depend on it.", "The remaining notes are on the crystal's structure and ground state.", "The electrons with a U may settle in several states, and this is the lowest that a search found in this cell."]}, "run_times": {"this_property": ["Our DFT code, r²SCAN+U+rVV10 single point with density of states (52 atoms, 72 k-points, 336-point k-mesh for the density of states, spin-polarised): 10 min on 16 vCPUs (AMD EPYC)."]}}